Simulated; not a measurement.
{"formula": "LiMnIn2Br5", "space_group": "Cmc2_1", "property": "relaxed structure and formation energy", "method": {"name": "r²SCAN+U+rVV10 (U = 1.7 eV on Mn)", "program": "dft", "known_error": "On oxides and halides with a U in our tests, it missed measured formation enthalpies by 0.03 eV per atom and volumes by 2% on average. Its competing phases and elements may have used any of our builds. Put on one zero, their energies agreed within 0.13 meV per atom in nine of ten, but about one magnetic run in fifty ended in another state."}, "notes": ["A learned potential took the relaxation's first steps, and DFT finished it. No distortion of lower symmetry was looked for, except any that an order of spins or orbitals brings, so the crystal may be unstable against one.", "The hull is built from a list of measured and predicted phases of these elements, in the same method. Most of those were relaxed by a learned potential and then loosely by DFT, which in a few left the potential's cell as it was.", "The energies of the metals with a U, and of O₂, F₂ and Cl₂, each have a shift that is fitted to measured formation enthalpies.", "A label such as In1 counts that element's sites, in the structure's order.", "The formation energy is relative to bcc Li, Mn's fitted energy, fcc In and solid Br₂.", "Our list of phases has no other structure of this formula, so none was compared.", "In our tests on five chlorides and bromides, the gap in r²SCAN with a U was up to 1.5 eV too narrow.", "r²SCAN+U+rVV10 can choose the wrong magnetic order, or give one to a crystal that really has none."], "caution": "Some of these results are doubtful; see the notes after them.", "structure": {"cell": {"a": 4.051, "b": 18.498, "c": 13.77}, "sites": [["Li", "4a", 0, 0.0567, 0], ["Mn", "4a", 0, 0.2927, 0.4226], ["In", "4a", 0, 0.3693, 0.1316], ["In", "4a", 0, 0.3953, 0.768], ["Br", "4a", 0, 0.0045, 0.6581], ["Br", "4a", 0, 0.1488, 0.4426], ["Br", "4a", 0, 0.1903, 0.0559], ["Br", "4a", 0, 0.2174, 0.7922], ["Br", "4a", 0, 0.4407, 0.396]], "relaxed_in": "r²SCAN+U+rVV10 (U = 1.7 eV on Mn)", "before_relaxation": {"source": "a calculated one from the Alexandria database", "space_group": "Cmc2_1", "cell": {"a": 4.094, "b": 18.792, "c": 14.35}, "sites": [["Li", "4a", 0, 0.0637, 0], ["Mn", "4a", 0, 0.288, 0.4191], ["In", "4a", 0, 0.3694, 0.1346], ["In", "4a", 0, 0.404, 0.7818], ["Br", "4a", 0, 0.0006, 0.6526], ["Br", "4a", 0, 0.1481, 0.4469], ["Br", "4a", 0, 0.1956, 0.0456], ["Br", "4a", 0, 0.2233, 0.7932], ["Br", "4a", 0, 0.4342, 0.3966]]}}, "values": {"formation_energy_eV_per_atom": -1.106, "energy_above_hull_meV_per_atom": 30, "band_gap_eV": 1.94, "gap_is_direct": false, "least_direct_gap_eV": 2.31, "density_g_per_cm3": 4.45, "volume_Å3_per_atom": 28.66, "magnetic_order": "antiferromagnetic", "kind_of_order_is_decided_in_this_method": false, "net_moment_μB_per_formula_unit": 0.0, "dimensions_of_bonding": 3, "is_polar": true, "nearest_neighbours_Å": {"Li–Br": 2.45, "Mn–Br": 2.68, "In–Br": 3.11}, "neighbours": {"Li": "4 Br (1 at 2.45, 2 at 2.48 and 1 at 2.59 Å) [LiBr₄, with angles of 99, 100, 109 and 121°]", "Mn": "6 Br at 2.68 to 2.76 Å [MnBr₆ octahedron, angles 84 to 97°]", "In1": "7 Br at 3.11 to 3.47 Å [1 more Br at 3.87 Å]", "In2": "6 Br at 3.24 to 3.51 Å [2 more Br at 3.89 Å]", "Br1": "1 Li at 2.45 Å and 4 In (2 at 3.11 and 2 at 3.24 Å)", "Br2": "1 Mn at 2.68 Å and 4 In (2 at 3.25 and 2 at 3.31 Å)", "Br3": "1 Li at 2.59 Å, 2 Mn at 2.75 Å and 1 In at 3.47 Å", "Br4": "2 Mn at 2.71 Å (97° apart) and 3 In (1 at 3.31 and 2 at 3.40 Å)", "Br5": "2 Li at 2.48 Å (109° apart), 1 Mn at 2.76 Å and 1 In at 3.51 Å"}, "shortest_distances_of_other_pairs_Å": {"Li–Mn": 3.6}, "lowest_mixture_of_other_formulas": [{"formula": "MnInBr3", "space_group": "Pnma", "share_of_atoms": 0.556, "formation_energy_eV_per_atom": -1.054, "structure_is_from": "the Materials Project"}, {"formula": "InBr", "space_group": "Cmcm", "share_of_atoms": 0.222, "formation_energy_eV_per_atom": -0.741, "structure_is_from": "the Materials Project"}, {"formula": "LiBr", "space_group": "Fm-3m", "share_of_atoms": 0.222, "formation_energy_eV_per_atom": -1.736, "structure_is_from": "the Materials Project"}], "energy_above_that_mixture_meV_per_atom": 30}, "notes_on_the_results": {"notes": ["Through its 4 Br, Li shares edges with 2 Mn, and corners with 2 Li (Li–Br–Li 109°) and 7 In. Through its 6 Br, Mn shares edges with 2 Li, 2 Mn and 5 In, and corners with 3 In. Through its 7 Br, In1 shares faces with 2 In, edges with 3 Mn and 2 In, and corners with 3 Li, 2 Mn and 6 In. Through its 6 Br, In2 shares edges with 2 Mn and 4 In, and corners with 4 Li, 1 Mn and 6 In (In–Br–In 114 to 160°).", "The magnetic order is undecided, since the lowest states are too close to rank with confidence.", "Occupations of the d shells' natural orbitals, out of 1 for each spin, with U = 1.7 eV on Mn: Mn, majority 1.00 × 5 and minority 0.10, 0.09, 0.03, 0.02 × 2.", "The band gap is indirect, from the zone-boundary point k = (0, 1, 0) to a point near k = (0.48, 0.03, 0). The least direct gap lies at a point near k = (0.48, 0.03, 0). Here k is in the reciprocal axes of the conventional cell."]}, "run_times": {"relaxation_and_ground_state": ["The learned potential PET-OMat, first guess at the structure, which DFT may not use (18 atoms): 9 s on 4 vCPUs (Intel Xeon).", "r²SCAN+U+rVV10 single point, 4 runs (18 atoms, spin-polarised): from 22 s (24 k-points, light settings) to 41 s (20 k-points) on 4 vCPUs (Intel Xeon), summing to 2.2 min.", "r²SCAN+U+rVV10 single point, 6 runs (spin-polarised, light settings): from 12 s (18 atoms, 20 k-points) to 26 s (36 atoms, 12 k-points) on 16 vCPUs (Intel Xeon), summing to 1.9 min.", "r²SCAN+U+rVV10 relaxation, 3 runs (18 atoms, spin-polarised): from 14 s (80 k-points, 2 steps) to 60 s (20 k-points, 9 steps) on 16 vCPUs, summing to 1.9 min.", "r²SCAN+U+rVV10 single point with band energies, 4 runs (18 atoms, 80 k-points, spin-polarised): from 54 s (bands at 39 k-points) to 87 s (bands at 69 k-points) on 16 vCPUs (Intel Xeon), summing to 4.5 min.", "Together these used 2.4 vCPU-hours."]}}